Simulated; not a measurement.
{"formula": "InP", "space_group": "Fm-3m", "property": "phonon spectrum", "method": {"name": "harmonic phonons by finite displacements in r²SCAN", "program": "The DFT code for the forces and phonopy 4.13 for the interpolation, with our own scripts for the force constants and sums", "known_error": "In our tests on crystals that r²SCAN makes metals without moments, the entropy at 298 K was typically 2% from the measured one and at worst 13% too low (13 crystals), the highest optical frequency at Γ, without any longitudinal shift, typically 4% and at worst 14% (14), and the zone's boundary wasn't tested."}, "notes": ["The force constants are from frozen waves at 8 distinct wavevectors, on a superlattice that is at least 15 Å across.", "The electrons are smeared by 0.15 eV, which weakens any anomaly that comes from the Fermi surface.", "The sums over the modes are given whether or not the crystal survives to each temperature, and leave out anharmonicity, thermal expansion and the electrons' part.", "The k-points can move a metal's low modes far: in our tests a denser mesh raised one by half in one metal, and made a large imaginary one real in another.", "An instability that the Fermi surface causes between the calculated wavevectors could be missed, as could a weak one to a uniform strain.", "The Debye temperature is that of a Debye spectrum with the same mean frequency, and can lie far from the usual one, which rests on the sound waves.", "The dispersion's lines are in the reciprocal axes of the conventional cell, and run from Γ up to the wave that doubles the primitive cell. A point with * is interpolated, which is least sure for the lowest branches, and can make a real mode imaginary.", "The remaining notes are on the crystal's structure and ground state.", "A real form can lie above another if it is made at high pressure or temperature. DFT can also misrank two forms, as r²SCAN puts rutile above anatase, and hcp Co above bcc."], "values": {"has_imaginary_modes": false, "highest_frequency_cm-1": 271, "optical_frequencies_at_gamma_cm-1": [157, 157, 157], "frequencies_at_zone_boundary_cm-1": {"X": [55, 55, 90, 209, 209, 271], "L": [102, 102, 103, 103, 154, 266]}, "dispersion_cm-1": {"(ζ, 0, 0)": {"ζ = 0": [0, 0, 0, 157, 157, 157], "ζ = 1/4*": [34, 34, 74, 158, 165, 165], "ζ = 1/2": [50, 50, 116, 189, 189, 198], "ζ = 3/4*": [51, 51, 111, 206, 206, 250], "ζ = 1": [55, 55, 90, 209, 209, 271]}, "(ζ, ζ, 0)": {"ζ = 0": [0, 0, 0, 157, 157, 157], "ζ = 1/4*": [48, 57, 91, 107, 173, 202], "ζ = 1/2": [74, 83, 102, 130, 226, 241], "ζ = 3/4*": [84, 85, 102, 160, 242, 266], "ζ = 1": [55, 55, 90, 209, 209, 271]}, "(ζ, ζ, ζ)": {"ζ = 0": [0, 0, 0, 157, 157, 157], "ζ = 1/8*": [35, 35, 60, 143, 143, 186], "ζ = 1/4": [70, 70, 105, 113, 113, 234], "ζ = 3/8*": [95, 95, 98, 98, 140, 260], "ζ = 1/2": [102, 102, 103, 103, 154, 266]}}, "density_of_states": {"bin_width_cm-1": 20, "percent_of_modes": [0, 1, 4, 10, 22, 12, 10, 5, 5, 6, 6, 6, 9, 5]}, "mean_frequency_cm-1": 144, "mean_frequency_by_element_cm-1": {"In": 98, "P": 189}, "debye_temperature_of_the_mean_frequency_K": 276, "widest_gap_cm-1": 0, "zero_point_energy_meV_per_atom": 26.7, "vibrational_free_energy_meV_per_atom": {"50 K": 26, "100 K": 21, "200 K": -1, "298 K": -35, "600 K": -181, "1000 K": -435}, "vibrational_entropy_J_per_K_mol_atoms": {"50 K": 4.7, "100 K": 14.0, "200 K": 28.1, "298 K": 37.4, "600 K": 54.4, "1000 K": 67.1}, "isochoric_heat_capacity_J_per_K_mol_atoms": {"50 K": 9.3, "100 K": 17.5, "200 K": 22.5, "298 K": 23.8, "600 K": 24.6, "1000 K": 24.8}, "isochoric_specific_heat_at_298_K_J_per_g_K": 0.326, "mean_on_site_force_constant_N_per_m": {"In": 72, "P": 72}, "rms_displacement_along_one_axis_at_298_K_Å": {"In": 0.096, "P": 0.108}, "rms_displacement_along_one_axis_at_0_K_Å": {"In": 0.041, "P": 0.058}}, "measured": ["Measured on InP (F-43m): Debye temperature 321 K.", "Measured on InP (zincblende, F-43m): Debye temperature 321 K (0 K).", "Measured on InP (F-43m): heat capacity 45.4 J/(mol K) (298.15 K, evaluated compilation).", "Measured on InP (F-43m): heat capacity 47 J/(mol K) (300 K, calorimetry).", "Measured on InP (cubic, F-43m): heat capacity 45.44 J/(mol K), or 22.72 J/(K·mol of atoms).", "Measured on InP (zinc blende, F-43m): highest zone-centre phonon 305 cm⁻¹ (single crystal, 300 K, Raman scattering).", "Measured on InP (F-43m): highest zone-centre phonon 304 cm⁻¹ (at room temperature, by Raman scattering, on a single crystal).", "Measured on InP (F-43m): standard entropy 59.8 J/(mol K), or 29.9 J/(K·mol of atoms) (298.15 K, evaluated compilation).", "Measured on InP (F-43m): standard entropy 29.9 J/(K·mol of atoms) (298.15 K, evaluated compilation)."], "structure": {"cell": {"a": 5.495}, "sites": [["In", "4a", 0, 0, 0], ["P", "4b", 0.5, 0.5, 0.5]], "relaxed_in": "r²SCAN", "starting_structure": "a calculated one from the Materials Project"}, "ground_state": {"method": "r²SCAN", "program": "dft", "energy_above_hull_meV_per_atom": 277, "magnetic_order": "none"}, "notes_on_the_results": {"notes": ["The zone's boundary is listed only where a wave doubles the cell. The softest mode there has 89% of its kinetic energy on In and 11% on P, and moves the atoms mostly across the wavevector. In moves furthest.", "The spectrum has no gap wider than 6 cm⁻¹.", "The remaining notes are on the crystal's structure and ground state.", "The crystal lies 277 meV per atom above another structure of this formula, a measured one (COD 9008852) in space group F-43m."]}, "run_times": {"this_property": ["r²SCAN single point (2 atoms, 20×20×20 k-mesh): 5 s on 4 vCPUs (AMD EPYC).", "r²SCAN single point, 11 runs: from 14 s (2 atoms, 20×20×20 k-mesh) to 85 s (8 atoms, 2,000 k-points) on 16 vCPUs (AMD EPYC), summing to 7.2 min.", "phonopy, phonon spectrum and thermal properties from given force constants (2 atoms): 2 s on 4 vCPUs (AMD EPYC).", "phonopy, phonon density of states from given force constants (2 atoms): 3 s on 4 vCPUs (AMD EPYC).", "phonopy, phonon dispersion from given force constants (2 atoms): 2 s on 4 vCPUs (AMD EPYC).", "Together these used 1.9 vCPU-hours."]}}